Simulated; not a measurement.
{"formula": "Sn", "space_group": "Fd-3m", "property": "orbital make-up of the electronic states", "method": {"name": "r²SCAN, with Löwdin's projections of the states", "program": "our DFT code", "known_error": "In our tests on 61 crystals, our DFT code and VASP agreed within 0.05 eV on a centre and 1 point on a share nine times in ten, but another choice of orbitals often changes a share by 10 to 60% of itself, and typically moves a centre by 0.1 eV, or by 0.3 for an early metal's d and 0.7 for a metal's p."}, "notes": ["Our DFT code projects the states on free atoms' orbitals, made orthogonal by Löwdin's method, and our own script averages over energy, so counts and shares are approximate.", "A shell's centre is the mean energy of the middle 80% of its filled states, over all its element's atoms, and its marks are the means around their 10% and 90% points. Its count includes its share of the bonds, so a formally empty shell has one too.", "Energies are from the Fermi level, and states are counted down to −17 eV. A shell may have gaps between its marks, so its centre is a mean and needn't be a level. Weight in a distant band can pull a mark far out, and the centre too.", "Densities of states are of both spins, and are converged to about 5%, except beside narrow peaks and in dips. Those at the Fermi level are averaged over about 0.1 eV, so beside a steep edge they take in its tail.", "The rest of the states lies in shells that aren't named, such as most elements' outer s, or in no orbital, as between the atoms.", "These states are calculated without spin–orbit coupling, which would split Sn 5p."], "caution": "The crystal's structure or ground state is in some doubt; see the notes after the results.", "values": {"filled_shells": {"Sn 5s": {"electrons_per_atom": 1.4, "centre_eV": -7.85, "lower_mark_eV": -10.0, "upper_mark_eV": -4.5}, "Sn 5p": {"electrons_per_atom": 2.6, "centre_eV": -3.0, "lower_mark_eV": -7.6, "upper_mark_eV": -1.2}}, "states_at_the_fermi_level_per_eV_per_atom": 0.015, "mean_states_per_eV_per_atom_in_ranges_from_the_fermi_level": {"−1.5 to 0 eV": 0.31, "−0.3 to 0 eV": 0.047, "0 to 0.3 eV": 0.013, "0 to 1.5 eV": 0.32}, "shares_at_the_fermi_level_percent": {"Sn 5p": 95, "Sn 5s": 4, "the rest": 2}, "states_at_the_fermi_level_per_eV_per_atom_of_its_element": {"Sn 5s": 0.001, "Sn 5p": 0.014}}, "structure": {"origin_choice": 2, "cell": {"a": 6.566}, "sites": [["Sn", "8a", 0.125, 0.125, 0.125]], "relaxed_in": "r²SCAN", "starting_structure": "a measured one from the Crystallography Open Database"}, "ground_state": {"method": "r²SCAN", "program": "our DFT code", "energy_above_hull_meV_per_atom": 0, "magnetic_order": "none"}, "notes_on_the_results": {"notes": ["Within 1.5 eV of the Fermi level the density of states, per eV and atom and averaged over about 0.1 eV, is highest (1.16) at the upper end of that range. Within 1.5 eV of the Fermi level it is lowest (0.005) at +0.05 eV.", "The remaining notes are on the crystal's structure and ground state.", "The ground state's bands, in r²SCAN, touch or overlap only slightly, and that functional can close a real gap."]}, "run_times": {"this_property": ["Our DFT code, r²SCAN single point with density of states (2 atoms, 9×9×9 k-mesh, 17×17×17 k-mesh for the density of states): 3 s on 4 vCPUs (AMD EPYC)."]}}